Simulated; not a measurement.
{"formula": "K3ThCl7", "space_group": "Cm", "property": "spin–orbit splittings at the band edges", "method": {"name": "r²SCAN with spin–orbit coupling", "program": "dft", "known_error": "In our tests on 11 semiconductors with no atom heavier than tellurium, r²SCAN's split-off energies were typically 5% under the measured ones (in Carrier and Wei, arXiv:cond-mat/0403409), while its gaps are usually too narrow, and its spin splittings have had only one test against measurement (Sakano et al., arXiv:1205.3005)."}, "notes": ["The bands, and so the gap, were made self-consistent with spin–orbit coupling, with no atom moved.", "Coordinates of k are in the reciprocal axes of the conventional cell.", "The remaining notes are on the crystal's structure and ground state.", "The gap of a halide in r²SCAN+rVV10 is typically 25 to 35% too narrow, by our tests."], "values": {"r²SCAN_gap_without_the_coupling_eV": 4.74, "r²SCAN_gap_with_the_coupling_eV": 4.64, "valence_top_at": "zone-boundary point k = (0, 0, 0.5)", "conduction_bottom_at": "near k = (0.31, 0.03, −0.06)", "valence_spin_splitting_meV": 0, "valence_spin_splitting_coefficient_α_eV_Å": "under 0.05", "conduction_spin_splitting_meV": 6, "conduction_spin_splitting_coefficient_α_eV_Å": "under 0.05"}, "structure": {"cell": {"a": 10.406, "b": 9.785, "c": 8.306, "beta": 123.41}, "sites": [["K", "2a", 0, 0, 0], ["K", "4b", 0.0093, 0.2693, 0.5115], ["Th", "2a", 0.4459, 0, 0.9679], ["Cl", "2a", 0.1227, 0, 0.7332], ["Cl", "2a", 0.3506, 0, 0.2207], ["Cl", "2a", 0.6478, 0, 0.8507], ["Cl", "4b", 0.1388, 0.3079, 0.2343], ["Cl", "4b", 0.3631, 0.2349, 0.7501]], "relaxed_in": "r²SCAN+rVV10", "starting_structure": "a calculated one from the Alexandria database"}, "ground_state": {"method": "r²SCAN+rVV10", "program": "dft", "energy_above_hull_meV_per_atom": 32, "magnetic_order": "none"}, "notes_on_the_results": {"notes": ["Without the coupling, neither edge is a threefold level that lies clear of the other bands, so no split-off energy is given.", "Spins at the valence edge: the band's two branches lie within 1 meV of each other. Near the zone-boundary point k = (0, 0, 0.5) they have no splitting that is linear in k, or one with a coefficient under 0.05 eV Å. The fit gives about 0.019, which is too small to be resolved here.", "Spins at the conduction edge: the band's two branches lie 5.9 meV apart. The edge lies 0.199 Å⁻¹ from Γ, where time reversal makes them meet, and 2.8 meV lower than the band there. Near Γ they have no splitting that is linear in k, or one with a coefficient under 0.05 eV Å. The fit gives about 0.040, which is too small to be resolved here."]}, "run_times": {"this_property": ["r²SCAN single point, 2 runs (11 atoms): 16 s (32 k-points) and 37 s (120 k-points) on 4 vCPUs (Intel Xeon).", "r²SCAN single point with band energies (11 atoms, 32 k-points, bands at 81 k-points): 8 s on 16 vCPUs (AMD EPYC).", "r²SCAN single point with band energies (11 atoms, 32 k-points, bands at 21 k-points): 23 s on 4 vCPUs (Intel Xeon).", "r²SCAN+SOC single point with band energies (11 atoms, 32 k-points, with a search for the band edges over many further k-points): 90 s on 16 vCPUs (Intel Xeon).", "Together these used 31 vCPU-minutes."]}}